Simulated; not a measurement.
{"formula": "CuO", "space_group": "P4_2/mmc", "property": "magnetic ground state among collinear orders", "method": {"name": "r²SCAN", "program": "dft", "known_error": "On insulators without a U in our tests, it told rightly whether a magnet has a net moment or is an antiferromagnet in 124 of 135, missed measured ordered moments by 0.4 μB on average, and gave an order to 9 of 22 that really have none. Its competing phases and elements may have used one too. Put on one zero, their energies agreed within 0.13 meV per atom in nine of ten, but about one magnetic run in fifty ended in another state."}, "notes": ["The moments are spins alone, and a site's is that within a sphere whose radius is about 0.4 of its atom's shortest bond.", "r²SCAN binds monovalent Cu in oxides too weakly against divalent Cu and the metal, by about 0.1 eV for each Cu atom in our test against measurement. So it makes Cu₂O unstable against CuO and Cu, though the real one is stable."], "caution": "Some of these results are doubtful; see the notes after them.", "values": {"magnetic_order": "antiferromagnetic", "kind_of_order_is_decided_in_this_method": true, "net_moment_μB_per_formula_unit": 0.0, "site_moments_μB": {"Cu": [0.58, -0.58]}, "list_of_orders": [{"order": "the ground state's order (spins opposed in all of the bridged Cu–Cu pairs at 2.89 Å, all of the other Cu–Cu pairs at 2.89 Å, half of the Cu–Cu pairs at 3.29 Å and all at 5.16 Å)", "energy_meV_per_magnetic_atom": -39}, {"order": "spins opposed in all of the bridged Cu–Cu pairs at 2.89 Å, none of the other Cu–Cu pairs at 2.89 Å, half of the Cu–Cu pairs at 3.29 Å and all at 5.16 Å", "energy_meV_per_magnetic_atom": -37}, {"order": "spins opposed in none of the bridged Cu–Cu pairs at 2.89 Å, none of the other Cu–Cu pairs at 2.89 Å, half of the Cu–Cu pairs at 3.29 Å and all at 5.16 Å", "energy_meV_per_magnetic_atom": -31}, {"order": "parallel spins", "energy_meV_per_magnetic_atom": 0}]}, "structure": {"cell": {"a": 2.894, "c": 5.141}, "sites": [["Cu", "2c", 0, 0.5, 0], ["O", "2e", 0, 0, 0.25]], "relaxed_in": "r²SCAN", "starting_structure": "a calculated one from the Alexandria database"}, "ground_state": {"method": "r²SCAN", "program": "dft", "energy_above_hull_meV_per_atom": 9}, "notes_on_the_results": {"notes": ["By their coarse meshes of k-points, the list's energies can be several meV off.", "The crystal's relaxation began in space group Cccm with 4 atoms in the primitive cell, and ended within 0.03 Å of the higher symmetry of space group P4_2/mmc.", "The crystal lies 9 meV per atom above another structure of this formula, one from the Materials Project in space group C2/c. That structure was calculated in its measured magnetic order, which our search of orders doesn't reach.", "Spins are opposed in all of the Cu–Cu pairs at 2.89 Å and in half at 3.29 Å. The spins form (111) layers 1.0 Å apart, two up and two down.", "This is the lowest state found from ten collinear starts. The list's distances and energies, per Cu, are from rougher runs with fewer k-points, on the structure relaxed from parallel spins. With the two compared states relaxed and with the full k-points, this state lies 39 meV per Cu below parallel spins. The list leaves out further states, from −28 up. In the list, the states at −37 and 0 are metals.", "Without a U, the gap in r²SCAN of a compound with moments on an open d shell can be several times too narrow."]}}